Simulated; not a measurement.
{"formula": "ScNiBi", "space_group": "F-43m", "property": "second-order optical susceptibility", "method": {"name": "r²SCAN perturbation theory to third order, for the electrons at low frequency with the ions held", "program": "The DFT code, with our own scripts for the figures over directions", "known_error": "The error of these figures isn't known, since our tests against measurement counted no such run."}, "notes": ["The response has local fields but no excitons, and keeps r²SCAN's own gap, which is about 0.3 eV on its k-mesh, though a mesh can miss the band edges.", "A direction in square brackets is a lattice vector's.", "If spin–orbit coupling, which this response leaves out, makes the real gap narrower than r²SCAN's is without it, the electrons' response is probably larger, and if it closes or inverts the gap these values don't hold.", "The remaining notes are on the crystal's structure and ground state.", "Without spin–orbit coupling, the gap in r²SCAN of a compound of Pb, Bi or Po can be far wider than the real one, as it is in PbTe and Bi₂Te₃."], "values": {"powder_d_pm_per_V": null, "largest_d_with_pump_and_harmonic_polarised_alike_pm_per_V": null}, "structure": {"cell": {"a": 6.21}, "sites": [["Sc", "4a", 0, 0, 0], ["Ni", "4c", 0.25, 0.25, 0.25], ["Bi", "4b", 0.5, 0.5, 0.5]], "relaxed_in": "r²SCAN", "starting_structure": "a calculated one from the Materials Project"}, "ground_state": {"method": "r²SCAN", "program": "dft", "energy_above_hull_meV_per_atom": 0, "magnetic_order": "none"}, "notes_on_the_results": {"notes": ["This run failed a check, so its figures are only in these notes, as calculated, and aren't given as values. In r²SCAN the gap is only 0.26 eV, which is too small for us to rely on a response of third order.", "d = χ⁽²⁾/2 in pm/V, with x, y and z along a, b and c: d₁₄ = −513, and symmetry gives the rest.", "Kurtz and Perry's root mean square over orientations, as for a powder, is 433 pm/V. With the pump and its harmonic polarised alike, d reaches 592 pm/V, along [111].", "The electrons' refractive index at low frequency is 4.414. Miller's ratio, the powder's d over the cube of the mean susceptibility of 18.5, is 0.069 pm/V. The run bounds its own numerical error at 4.92 pm/V in an entry of d."]}, "run_times": {"this_property": ["r²SCAN DFPT Raman tensors and χ⁽²⁾ with their ground state (3 atoms, 6×6×6 k-mesh, 9×9×9 k-mesh for the density and further k-points of its own for the field's response): 19 s on 16 vCPUs (AMD EPYC)."]}}